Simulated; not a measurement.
{"formula": "Sr2InNbO6", "space_group": "P2_1/c", "property": "relaxed structure and ground state", "method": {"name": "LDA", "program": "dft", "in_general": "The crystal is relaxed with density functional theory in a plane-wave PAW code, using LDA, the local density approximation, with spin. DFT starts from a learned potential's guess (PET-MAD or PET-OMat) where that lies near the starting structure, and from the starting structure too where the guess goes far. A few collinear magnetic orders are tried wherever a moment survives, and the relaxation keeps the starting symmetry unless such an order lowers it. All this is at 0 K, for perfectly ordered crystals, without zero-point energy, spin–orbit coupling, a Hubbard U or long-range dispersion forces.", "caveats": ["Its PAW files were made for PBE, and in tests two programs' LDA formation energies typically differed by 0.01 eV per atom, and by 0.02 in oxides."]}, "structure": {"cell": {"a": 5.646, "b": 5.708, "c": 9.801, "beta": 125.25}, "sites": [["Sr", "4e", 0.2414, 0.0363, 0.7493], ["In", "2a", 0, 0, 0], ["Nb", "2d", 0.5, 0, 0.5], ["O", "4e", 0.1841, 0.2028, 0.4616], ["O", "4e", 0.2571, 0.7227, 0.4582], ["O", "4e", 0.3364, 0.02, 0.2603]], "relaxed_in": "LDA", "starting_structure": "a measured one from the Crystallography Open Database", "before_relaxation": {"space_group": "P2_1/c", "cell": {"a": 5.735, "b": 5.742, "c": 9.933, "beta": 125.26}, "sites": [["Sr", "4e", 0.2468, 0.0214, 0.7514], ["In", "2a", 0, 0, 0], ["Nb", "2d", 0.5, 0, 0.5], ["O", "4e", 0.1906, 0.2121, 0.4663], ["O", "4e", 0.2542, 0.7243, 0.4663], ["O", "4e", 0.328, 0.0134, 0.2606]]}}, "values": {"volume_Å3_per_atom": 12.9, "density_g_per_cm3": 6.17, "formation_energy_eV_per_atom": -2.973, "band_gap_eV": 3.79, "least_direct_gap_eV": 3.96, "magnetic_order": "none"}, "measured": ["Measured at an unlisted temperature: a = 5.735 Å, b = 5.742 Å, c = 9.933 Å and β = 125.26° (Journal of Solid State Chemistry 179, 551, 2006; COD 1528928). The relaxed volume is 3.4% smaller. In the measured cell, the relaxed fractional coordinates put every atom within 0.10 Å of its measured place."], "notes_on_the_results": {"notes": ["Relaxed Sr₂InNbO₆: space group P2_1/c, 20 atoms in the primitive cell, 12.90 Å³ per atom, 6.17 g/cm³", "Neighbours: Sr has 10 O (8 at 2.46 to 2.83 and 2 at 3.21 to 3.23 Å) [2 more O at 3.40 to 3.41 Å]. In has 6 O (4 at 2.13 and 2 at 2.14 Å) [InO₆ octahedron]. Nb has 6 O (4 at 1.97 and 2 at 1.98 Å) [NbO₆ octahedron]. O1 has 1 Nb at 1.97 Å, 1 In at 2.13 Å (Nb–O–In 156°) and 3 Sr (1 at 2.49, 1 at 2.73 and 1 at 2.81 Å). O2 has 1 Nb at 1.98 Å, 1 In at 2.14 Å (Nb–O–In 154°) and 3 Sr (1 at 2.49, 1 at 2.71 and 1 at 2.83 Å). O3 has 1 Nb at 1.97 Å, 1 In at 2.13 Å (Nb–O–In 155°) and 4 Sr (2 at 2.46 to 2.58 and 2 at 3.21 to 3.23 Å). The shortest Sr–In distance is 3.31 Å, Sr–Nb 3.32 Å and Sr–Sr 3.95 Å.", "Formation energy: −2.973 eV per atom, from fcc Sr (space group Fm-3m), tetragonal In (space group I4/mmm), bcc Nb (space group Im-3m) and O₂ molecules.", "Magnetism: no moments survive from a start with parallel spins.", "Band gap (LDA): 3.79 eV, indirect, from a point near k = (0.3, 0.28, −0.36) to Γ. The least direct gap is 3.96 eV, at the zone-boundary point k = (0.5, 0, −1). Here k is in the reciprocal axes of the conventional cell."]}, "run_times": {"this_calculation": ["LDA single point, 2 runs (20 atoms): 10 s (36 k-points, spin-polarised) and 15 s (150 k-points) on 4 vCPUs (AMD EPYC).", "LDA relaxation (20 atoms, 36 k-points, 5 steps): 11 s on 4 vCPUs (AMD EPYC).", "LDA single point with band energies (20 atoms, 36 k-points, bands at 97 k-points): 24 s on 16 vCPUs (Intel Xeon).", "LDA single point with band energies, 2 runs (20 atoms, 36 k-points): 7 s (bands at 10 k-points) and 13 s (bands at 61 k-points) on 4 vCPUs (AMD EPYC).", "Together these used 10 vCPU-minutes."]}}